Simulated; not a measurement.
{"formula": "TaNb2Sn", "space_group": "P4/mmm", "property": "relaxed structure and formation energy", "method": {"name": "r²SCAN", "program": "dft", "known_error": "On alloys and other crystals with few anions or none in our tests, it missed measured formation enthalpies by 0.05 eV per atom and volumes by 1.5% on average. Its competing phases and elements may have used any of our builds. Put on one zero, their energies agreed within 0.13 meV per atom in nine of ten, but about one magnetic run in fifty ended in another state."}, "notes": ["A learned potential took the relaxation's first steps, and DFT finished it. No distortion of lower symmetry was looked for, except any that an order of spins or orbitals brings, so the crystal may be unstable against one.", "The values with spin–orbit coupling rest on a further run, with no atom moved. All the others leave it out.", "The hull is built from a list of measured and predicted phases of these elements, in the same method. Most of those were relaxed by a learned potential and then loosely by DFT, which in a few left the potential's cell as it was.", "In our tests the cohesive energies of 22 transition metals missed by 0.4 eV per atom on average, and a compound carries its elements' errors in proportion.", "The states at the Fermi level are averaged over about 0.1 eV.", "The formation energy is relative to bcc Ta, bcc Nb and grey Sn.", "r²SCAN puts grey tin, the reference for Sn, about 0.1 eV per atom too far below white tin, the metal (against the real difference in Mehl et al., arXiv:2010.07168). So a metal's formation energy can be about 0.1 eV too high for each Sn atom, as our fit to measured intermetallics also finds, with a wide scatter. That changes its energy above the hull only where elemental Sn is a competing phase."], "values": {"formation_energy_eV_per_atom": -0.126, "energy_above_hull_meV_per_atom": 58, "cohesive_energy_eV_per_atom": 6.15, "band_gap_eV": 0.0, "states_at_fermi_level_per_eV_per_atom": 0.69, "unenhanced_sommerfeld_coefficient_mJ_per_K2_per_mol_of_atoms": 1.63, "density_g_per_cm3": 10.73, "volume_Å3_per_atom": 18.78, "magnetic_order": "none", "formation_energy_with_spin_orbit_eV_per_atom": -0.128, "band_gap_with_spin_orbit_eV": 0.0, "states_at_fermi_level_with_spin_orbit_per_eV_per_atom": 0.71, "dimensions_of_bonding": 3, "is_polar": false, "nearest_neighbours_Å": {"Ta–Nb": 2.88, "Nb–Sn": 2.94}, "neighbours": {"Ta": "8 Nb at 2.88 Å, 2 Sn at 3.07 Å and 4 Ta at 3.50 Å", "Nb": "4 Ta at 2.88 Å, 4 Sn at 2.94 Å and 6 Nb (1 at 2.97, 1 at 3.17 and 4 at 3.50 Å)", "Sn": "8 Nb at 2.94 Å and 2 Ta at 3.07 Å"}, "shortest_distances_of_other_pairs_Å": {"Sn–Sn": 3.5}, "lowest_mixture_of_other_formulas": [{"formula": "TaNb5Sn2", "space_group": "P-4m2", "share_of_atoms": 0.749, "formation_energy_eV_per_atom": -0.204, "structure_is_from": "OQMD"}, {"formula": "Ta13Sn3", "space_group": "Pmmm", "share_of_atoms": 0.193, "formation_energy_eV_per_atom": -0.091, "structure_is_from": "our own calculations"}, {"formula": "Nb6Sn5", "space_group": "Immm", "share_of_atoms": 0.059, "formation_energy_eV_per_atom": -0.183, "structure_is_from": "the Materials Project"}], "energy_above_that_mixture_meV_per_atom": 56}, "structure": {"cell": {"a": 3.499, "c": 6.136}, "sites": [["Ta", "1a", 0, 0, 0], ["Nb", "2h", 0.5, 0.5, 0.2418], ["Sn", "1b", 0, 0, 0.5]], "relaxed_in": "r²SCAN", "before_relaxation": {"source": "a calculated one from the Alexandria database", "space_group": "P4/mmm", "cell": {"a": 3.501, "c": 6.202}, "sites": [["Ta", "1a", 0, 0, 0], ["Nb", "2h", 0.5, 0.5, 0.2404], ["Sn", "1b", 0, 0, 0.5]]}}, "notes_on_the_results": {"notes": ["The crystal lies 58 meV per atom above another structure of this formula, one from OQMD in space group P4_2/mmc. That structure has a formation energy of −0.183 eV per atom and 18.6 Å³ per atom, and is listed with 8 atoms in its primitive cell. On its own mesh of k-points, that structure's gap is zero in r²SCAN.", "No lower state came from starting with parallel or opposed spins."]}, "run_times": {"relaxation_and_ground_state": ["The learned potential PET-MAD, first guess at the structure, which DFT may not use (4 atoms): 11 s on 4 vCPUs (AMD EPYC).", "r²SCAN single point, 17 runs: from 4 s (4 atoms, 392 k-points, light settings) to 18 s (8 atoms, 196 k-points, spin-polarised, light settings) on 4 vCPUs (Intel Xeon), summing to 3.0 min.", "r²SCAN relaxation (4 atoms, 486 k-points, 5 steps): 12 s on 4 vCPUs (Intel Xeon).", "r²SCAN relaxation (4 atoms, 2,744 k-points, 5 steps): 11 s on 16 vCPUs (Intel Xeon).", "r²SCAN single point with band energies (4 atoms, 576 k-points, bands at 270 k-points): 10 s on 4 vCPUs (Intel Xeon).", "r²SCAN single point with density of states (4 atoms, 2,000 k-points): 20 s on 4 vCPUs (Intel Xeon).", "r²SCAN+SOC single point with density of states (4 atoms, 2,000 k-points): 14 s on 16 vCPUs (AMD EPYC).", "Together these used 22 vCPU-minutes."]}}